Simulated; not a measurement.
{"formula": "SiS2", "space_group": "I-42d", "property": "vacancy", "of": {"defect": "Si vacancy", "charge": 0}, "method": {"name": "r²SCAN supercell, relaxed in a fixed cell", "program": "dft", "known_error": "In 25 pure metals the vacancy's energy was 0.3 eV from the measured one on average and up to 1.1 eV off, and five vacancies other than O's in compounds with a gap were 0.2 to 1.1 eV too low; no alloy or metallic compound was checked, and of magnetic compounds only two oxides, whose O vacancies were 0.3 and 0.9 eV too high."}, "notes": ["It is in a supercell of 60 atoms that repeats every 10.3 Å.", "In the compound the chemical potential of Si is at most its element's, and wherever it is lower, the vacancy costs less by as much.", "Only the neutral defect was calculated, though in a crystal with a gap a charged one may cost less.", "The remaining notes are on the crystal's structure and ground state.", "The measured crystal that matches it was made under high pressure, and may be only metastable at normal pressure.", "A real form can lie above another if it is made at high pressure or temperature. DFT can also misrank two forms, as r²SCAN puts rutile above anatase, and hcp Co above bcc.", "The gap in r²SCAN is typically 20 to 30% too narrow, by our tests."], "caution": "Some of these results are doubtful; see the notes after them.", "values": {"formation_energy_with_its_atom_put_in_its_element_eV": 4.48, "element_as": "Si (space group Fd-3m)", "change_of_net_moment_muB": 0.0}, "structure": {"cell": {"a": 5.553, "c": 8.7}, "sites": [["Si", "4a", 0, 0, 0], ["S", "8d", 0.2177, 0.25, 0.125]], "relaxed_in": "r²SCAN", "starting_structure": "a measured one from the Crystallography Open Database"}, "ground_state": {"method": "r²SCAN", "program": "dft", "energy_above_hull_meV_per_atom": 22, "magnetic_order": "none"}, "notes_on_the_results": {"notes": ["With no atom moved, it would take 7.94 eV in a run without spin, and perhaps far less with spin.", "Relaxing moves the nearest atoms: 4 S by 0.26 to 0.45 Å inwards. That counts only the distance from the site, and the whole move is up to 0.94 Å. The distances that shorten by 0.4 Å or more, to under 3.6 Å, are 2 S–S from 3.68 to 2.12 Å, 4 S–S from 3.67 to 3.15 Å and 4 S–Si from 4.47 to 3.39 Å.", "The crystal's gap in r²SCAN is 3.53 eV, and the vacancy leaves 4.0 electrons in it, about 0.4 eV above the valence band, and 2.0 empty states in it, about 3.2 eV above the valence band. Further empty levels lie down to about 0.2 eV under the conduction band.", "A learned potential (PET-OMat) gave DFT its first guess, and found no other low minimum by pushing the atoms around this vacancy. From the undistorted crystal, DFT reached the same energy. Four further starting structures for DFT had a new bond or two between the vacancy's anions. Those gave no clearly lower form. Also relaxed: the same site from a starting structure with bonded anions, 0.80 eV higher (its largest move is S's 1.33 Å, its shortest new contact is S–S at 2.12 Å and its highest filled level lies about 0.7 eV above the valence band).", "The remaining notes are on the crystal's structure and ground state.", "The crystal lies 22 meV per atom above another structure of this formula, one built by analogy with a form of GeS₂, in space group P2_1/c, whose strongest bonds, judged by their lengths, form layers."]}, "run_times": {"this_property": ["The learned potential PET-OMat, relaxations of a supercell with a vacancy (59 atoms, 1 defect position): 38 s on 16 vCPUs (Intel Xeon).", "r²SCAN relaxation in a fixed cell, 7 runs (8 k-points): from 25 s (60 atoms, 6 steps) to 68 s (59 atoms, 12 steps) on 16 vCPUs (AMD EPYC), summing to 5.3 min.", "r²SCAN single point, 14 runs (59 atoms): from 17 s (8 k-points) to 47 s (8 k-points, spin-polarised) on 16 vCPUs (AMD EPYC), summing to 7.7 min.", "r²SCAN single point, 2 runs (6 atoms): 9 s (80 k-points) and 11 s (120 k-points) on 4 vCPUs (AMD EPYC).", "Together these used 3.7 vCPU-hours.", "Its runs, timed or not, include those on the perfect crystal, but not any shared ones behind its element's energy."]}}